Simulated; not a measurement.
{"step": "CH3C(C)CHCC* → CH3C(C)CHC* + C*", "face": "Ru(0001)", "about": "Part of a network of reactions for the thermal atomic layer deposition of Ru on itself. The slab was cut from the crystal at rev-vdW-DF2's lattice (a = 2.711, c = 4.276 Å), and is 6.4 Å thick, with its lowest 50% of atoms held. In rev-vdW-DF2's tests of this slab with Cl, CO and an adatom, a finer k-mesh than the energies' moved an energy of adsorption by up to 0.01 eV (0.5%), a wider cell (where the site was the same) by 0.01 eV (0.6%), and more held layers by 0.07 eV (3.3%), where the percentages are of those energies' mean size.", "method": "Plane-wave PAW DFT in our DFT code. rev-vdW-DF2 made the structures and vibrations, from starts that learned potentials proposed, and r²SCAN+rVV10, optB88-vdW and RPBE are single points on those structures. optB88-vdW is close kin to rev-vdW-DF2, so their agreement shows little, and RPBE has no dispersion, so it binds large fragments too weakly. A star marks what is adsorbed. Each fragment is alone in its cell on a clean face, where a film that grows is crowded and rough. Energies are electronic, with no zero-point energy unless they say so. The slab is Ru64, with its lowest 32 atoms held, in a cell of 1.02 nm² by 25 Å, with a dipole correction. Its k-mesh is 2×2 shifted for structures and 3×3 shifted for energies, which are extrapolated from a Gaussian smearing of 0.2 eV. Each energy had a search for lower electronic states. rev-vdW-DF2's also tested for a magnet, and the other methods have spin only where it found one. Wavenumbers are with the slab held still, so by the reduced mass the stretch of a bond to one of its atoms is too low, by up to about half where that atom is much the lighter. Reactants and products are each at their lowest found, and apart, from runs that aren't among those timed here. Atoms count as bonded within 1.22 times the sum of their covalent radii plus 0.1 Å, and hollows of different stacking aren't told apart.", "search": "The learned potential PET-MAD began 18 scans and 40 guesses with the bonds half made, and refined the lowest, which it also tried at 24 other places. Another learned potential climbed from 32 copies of the lowest tops. DFT tried 2 of the lowest paths, and a lower one may exist. Moves between sites and conformers are taken to be faster than the step. One calculator jumped between all these structures, which is the likely cause of any warning on its trajectory's energy.", "known_errors": ["Against 15 barriers of small molecules on Ru, Rh, Ir and NiAl, derived from measurements (three are those of functionals that match molecular beams, one of them RPBE), the mean absolute error was 0.41 eV (46% of the mean size) in rev-vdW-DF2, 0.50 (55%) in r²SCAN+rVV10, 0.35 (39%) in optB88-vdW and 0.16 (18%) in RPBE. On average rev-vdW-DF2 put the 7 from the gas 0.56 eV (77%) too low, the 5 splittings on the surface 0.29 eV (31%) too low and the 3 recombinations 0.28 eV (22%) too high. In rev-vdW-DF2, 29 differences between them of over 0.2 eV (0.87 on average) were 58% off, and 86% had the right sign. So rev-vdW-DF2 missed our pass mark (0.2 eV and 25%, with differences under 50% off and 85% right in sign). RPBE met it. Trends between faces are barely tested. No measured case had a halogen, a precursor or a large ligand, or was on Mo or a silicide.", "A random 162 steps were searched again on PET-MAD alone, about three times as hard and from another seed. In rev-vdW-DF2 its top was over 0.1 eV lower (about 14% of a typical barrier) in 24, and that much higher in 11. Only 10 of the lower ones were converged saddles that lead to the products, and those were at most 0.5 eV lower.", "As a test of the program alone, VASP made r²SCAN+rVV10 single points on the same structures for 1099 steps of smaller fragments without spin. Its barriers differed from our DFT code's by a mean 0.004 eV (0.6% of their mean size), and by at most 0.03."], "outcome": "The top is a saddle that was converged on DFT's forces, with a negative curvature along its mode. DFT relaxations from its two sides gave the structures before and after it. Those could stop at 0.05 eV/Å, so either may be a shelf and no true minimum.", "top_above_the_reactants_eV": {"rev-vdW-DF2": 1.14, "r²SCAN+rVV10": 1.27, "optB88-vdW": 1.12, "RPBE": 0.96, "range": "0.31 eV, 28% of their mean size (0.15 eV without RPBE)"}, "reaction_energy_eV": {"rev-vdW-DF2": -0.62, "r²SCAN+rVV10": -0.69, "optB88-vdW": -0.58, "RPBE": -0.59, "range": "0.11 eV, 18% of their mean size (0.11 eV without RPBE)", "signs": "agree"}, "rates": {"about": "By transition-state theory, at kT/h over the highest in free energy of the top and the two sides, with no tunnelling, diffusion or count of equivalent paths. Where two fragments meet, a constant is per site, and is to be multiplied by both coverages. The adsorbate's atoms vibrate harmonically on a rigid slab, with imaginary modes and those under 50 cm⁻¹ raised to that, which understates the entropy of what is loosely bound.", "°C": [200, 300, 400], "forward": {"rev-vdW-DF2_zero_point_change_to_the_top_eV": -0.07, "rev-vdW-DF2_prefactor_over_the_top_at_300_°C_per_s": "8.8e+12", "log10_rate_constant_per_s": {"rev-vdW-DF2": [1.4, 3.5, 4.9], "r²SCAN+rVV10": [0.1, 2.4, 4.0], "optB88-vdW": [1.7, 3.7, 5.1], "RPBE": [3.4, 5.1, 6.3], "range": [3.3, 2.7, 2.3], "range_without_RPBE": [1.6, 1.3, 1.1]}}, "backward": {"rev-vdW-DF2_zero_point_change_to_the_top_eV": -0.04, "rev-vdW-DF2_prefactor_over_the_top_at_300_°C_per_s": "2.7e+13", "log10_rate_constant_per_s": {"rev-vdW-DF2": [-5.0, -1.7, 0.6], "r²SCAN+rVV10": [-7.0, -3.4, -0.9], "optB88-vdW": [-4.2, -1.1, 1.1], "RPBE": [-2.8, 0.1, 2.1], "range": [4.2, 3.5, 3.0], "range_without_RPBE": [2.8, 2.3, 2.0]}}}, "in_rev-vdW-DF2": {"apart": {"CH3C(C)CHCC*": "C to 3 Ru (×3); C to 1 Ru (×2)", "C*": "C to 3 Ru", "CH3C(C)CHC*": "C to 3 Ru (×2); C to 1 Ru (×2)"}, "along_the_path": {"before": {"eV_against_the_top_on_the_structures_mesh": -0.83, "parting_C1–C2_Å": 1.43, "bonded": "C to 3 Ru (×3)"}, "top": {"eV_against_the_top_on_the_structures_mesh": 0.0, "parting_C1–C2_Å": 2.05, "bonded": "C to 3 Ru (×2); C to 2 Ru"}, "after": {"eV_against_the_top_on_the_structures_mesh": -1.5, "parting_C1–C2_Å": 2.95, "bonded": "C to 3 Ru (×3); C to 1 Ru (×2)"}}, "at_the_top": {"bonds_to_the_slab_Å": {"C1–Ru(s)": [1.94, 1.96, 1.98], "C2–Ru(s)": [1.96, 2.07], "C6–Ru(s)": [2.03, 2.06, 2.08]}, "own_bonds_Å": {"C2–C3": 1.42, "C3–C5": 1.4, "C5–C6": 1.46, "C5–C7": 1.5}, "bader_charge_e": -1.25, "bader_charges_e": {"C1": -0.58, "C2": -0.34, "C3": 0.01, "C5": 0.02, "C6": -0.51, "C7": 0.03}, "work_function_eV": {"clean": 5.3, "with_it": 4.72}, "d_band_centre_of_the_bonded_atoms_when_clean_eV": -1.46, "largest_move_of_a_slab_atom_Å": 0.18, "wavenumbers_cm-1": "303i 75 94 165 211 288 329 373 385 461 517 542 552 568 629 781 917 965 1000 1129 1154 1289 1348 1374 1415 1439 2938 2986 3034 3062", "structure_Å": "C1 0.00 0.00 1.17; C2 -0.45 -1.97 1.53; C3 -0.38 -2.63 2.79; H4 -0.53 -2.13 3.75; C5 -0.19 -4.01 2.69; C6 -0.06 -4.53 1.33; C7 -0.17 -4.94 3.87; H8 -0.90 -5.75 3.73; H9 -0.39 -4.41 4.80; H10 0.82 -5.41 3.96; Ru(s) -0.06 1.65 0.11; Ru(s) 1.38 -0.82 0.09; Ru(s) -1.48 -0.82 0.15; Ru(s) -0.06 -3.05 -0.06; Ru(s) -1.44 -5.45 0.10; Ru(s) 1.32 -5.44 0.10"}}, "run_times": ["a search for a fragment's poses with the learned potential PET-MAD (74 atoms): 622 s on 16 vCPUs (AMD EPYC).", "a search for a step's saddles with the learned potential PET-MAD (74 atoms): 489 s on 16 vCPUs (AMD EPYC).", "rev-vdW-DF2 search for a saddle and its ends in our DFT code, with the learned potential PET-MAD choosing the steps (74 atoms): 532 s on 16 vCPUs (AMD EPYC).", "rev-vdW-DF2 relaxation of a slab in our DFT code (64 atoms): 29 s on 16 vCPUs (AMD EPYC).", "rev-vdW-DF2 single point on a slab in our DFT code, with a search for lower electronic states, 3 runs (64 to 74 atoms): 18 to 319 s each on 16 vCPUs (AMD EPYC).", "r²SCAN+rVV10 single point on a slab in our DFT code, with a search for lower electronic states, 2 runs (64 to 74 atoms): 115 to 143 s each on 16 vCPUs (AMD EPYC).", "optB88-vdW single point on a slab in our DFT code, with a search for lower electronic states, 2 runs (64 to 74 atoms): 35 to 48 s each on 16 vCPUs (AMD EPYC).", "RPBE single point on a slab in our DFT code, with a search for lower electronic states, 2 runs (64 to 74 atoms): 31 to 40 s each on 16 vCPUs (AMD EPYC).", "searches for saddles and their ends with a learned potential, and not DFT (74 atoms): 20 s on one shared H100.", "rev-vdW-DF2 force constants of an adsorbate by finite differences in our DFT code, 2 runs (74 atoms): 366 to 411 s each on 16 vCPUs (AMD EPYC)."]}